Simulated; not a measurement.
{"formula": "LaYAl2", "space_group": "Amm2", "property": "magnetic ground state among collinear orders", "method": {"name": "r²SCAN", "program": "dft", "known_error": "On metals with no moment on V to Ni or in an f shell in our tests, it told rightly whether a magnet has a net moment or is an antiferromagnet in 4 of 7, gave moments to 7 of 18 that have no magnetic order, and made weak magnets' moments several times too large. Its competing phases and elements may have used any of our builds. Put on one zero, their energies agreed within 0.13 meV per atom in nine of ten, but about one magnetic run in fifty ended in another state."}, "notes": ["The moments are spins alone, and a site's is that within a sphere whose radius is about 0.4 of its atom's shortest bond.", "The polarisation is averaged over about 0.1 eV."], "caution": "Some of these results are doubtful; see the notes after them.", "structure": {"cell": {"a": 4.276, "b": 4.548, "c": 11.48}, "sites": [["La", "2a", 0, 0, 0], ["Y", "2b", 0.5, 0, 0.2772], ["Al", "2a", 0, 0, 0.7135], ["Al", "2b", 0.5, 0, 0.5771]], "relaxed_in": "r²SCAN", "starting_structure": "a calculated one from the Alexandria database"}, "values": {"magnetic_order": "ferromagnetic", "kind_of_order_is_decided_in_this_method": false, "net_moment_μB_per_formula_unit": 0.33, "magnetisation_T": 0.034, "site_moments_μB": {"La": 0.05, "Y": 0.06}, "spin_polarisation_at_fermi_level_percent": 2, "list_of_orders": [{"order": "parallel spins", "energy_meV_per_magnetic_atom": 0}, {"order": "no moments", "energy_meV_per_magnetic_atom": 2.9}]}, "ground_state": {"method": "r²SCAN", "program": "dft", "energy_above_hull_meV_per_atom": 49}, "notes_on_the_results": {"notes": ["By their coarse meshes of k-points, the list's energies can be several meV off.", "The crystal's relaxation moved far from the starting structure.", "The magnetic order is undecided, since the lowest states are too close to rank with confidence. One of them has no moments, and the values are for another. DFT often gives a metal weak moments that the real one lacks, so this one's may not be real.", "No state is clearly lower than this one, of those found from six collinear starts. The list's distances and energies, per La or Y atom, are from rougher runs with fewer k-points, on the structure relaxed from parallel spins. With the two compared states relaxed and with the full k-points, the best other state lies 1.6 meV per La or Y atom higher. One rougher run, whose opposed spins are slight within the atomic spheres, ended 0.1 meV per La or Y atom above parallel spins, and isn't counted among the other states."]}}